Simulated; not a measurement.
{"formula": "Ag6Ge2O7", "space_group": "P2_1", "property": "Bader charges", "method": {"name": "r²SCAN, with Bader's analysis of the density", "program": "our DFT code", "known_error": "In our tests on over 100 crystals, our DFT code's and VASP's mean charges of an element differed by 0.01 e in the median, and by about 0.3 e at most, in perchlorates, where our DFT code's match a calculation with all the electrons."}, "notes": ["Sites are numbered by element in the order of the structure's list, and are given only where an element's atoms differ by 0.05 e or more.", "A Bader charge is not an oxidation state: in a salt it's usually smaller, and in an alloy it also counts how the atoms share the space.", "Our own script averages the atoms' charges, and gives any maximum of the density on a bond between two like atoms of a non-metal or metalloid to those atoms.", "The remaining notes are on the crystal's structure and ground state.", "r²SCAN puts Cu's and Ag's filled d levels too high, so such a compound's gap is typically 0.8 to 1.5 eV too narrow, and can close."], "caution": "The crystal's structure or ground state is in some doubt; see the notes after the results.", "structure": {"cell": {"a": 5.397, "b": 10.104, "c": 15.996, "beta": 90.42}, "sites": [["Ag", "2a", 0.1911, -0.0048, 0.1735], ["Ag", "2a", 0.2026, 0.3278, 0.5734], ["Ag", "2a", 0.2284, 0.2889, 0.0844], ["Ag", "2a", 0.2202, 0.9861, 0.678], ["Ag", "2a", 0.2019, 0.7812, 0.8123], ["Ag", "2a", 0.1977, 0.7715, 0.5511], ["Ag", "2a", 0.2205, 0.4987, 0.4234], ["Ag", "2a", 0.2214, 0.5286, 0.7055], ["Ag", "2a", 0.2418, 0.7828, 0.3479], ["Ag", "2a", 0.2018, 0.7288, 0.0143], ["Ag", "2a", 0.2198, 0.5, 0.1958], ["Ag", "2a", 0.3215, 0.4793, 0.9241], ["Ge", "2a", 0.211, 0.2513, 0.7956], ["Ge", "2a", 0.2554, 0.0344, 0.9351], ["Ge", "2a", 0.2706, 0.0549, 0.4702], ["Ge", "2a", 0.2766, 0.2389, 0.3045], ["O", "2a", -0.0008, 0.1672, 0.7311], ["O", "2a", 0.053, 0.3425, 0.8742], ["O", "2a", 0.0503, 0.7288, 0.6895], ["O", "2a", 0.0545, 0.5501, 0.5427], ["O", "2a", 0.0692, 0.5388, 0.0683], ["O", "2a", 0.3652, 0.1193, 0.5662], ["O", "2a", 0.3778, 0.097, 0.028], ["O", "2a", 0.3569, 0.8695, 0.9236], ["O", "2a", 0.393, 0.1684, 0.2137], ["O", "2a", 0.3714, 0.4056, 0.3119], ["O", "2a", 0.3882, 0.8948, 0.4554], ["O", "2a", 0.3835, 0.1249, 0.8494], ["O", "2a", 0.4093, 0.1563, 0.3917], ["O", "2a", 0.4175, 0.3509, 0.7411]], "relaxed_in": "r²SCAN", "starting_structure": "a measured one from the Crystallography Open Database"}, "values": {"mean_charges_e": {"Ag": 0.6, "Ge": 2.41, "O": -1.2}, "charges_of_unlike_sites_e": {"Ag1": 0.58, "Ag2": 0.57, "Ag3": 0.58, "Ag4": 0.6, "Ag5": 0.57, "Ag6": 0.61, "Ag7": 0.59, "Ag8": 0.6, "Ag9": 0.62, "Ag10": 0.63, "Ag11": 0.63, "Ag12": 0.58, "O1": -1.19, "O2": -1.17, "O3": -1.17, "O4": -1.17, "O5": -1.19, "O6": -1.2, "O7": -1.2, "O8": -1.18, "O9": -1.2, "O10": -1.18, "O11": -1.18, "O12": -1.3, "O13": -1.3, "O14": -1.2}, "mean_basin_volumes_Å3": {"Ag": 18.6, "Ge": 7.7, "O": 13.0}}, "ground_state": {"method": "r²SCAN", "program": "our DFT code", "energy_above_hull_meV_per_atom": 17, "magnetic_order": "none"}, "notes_on_the_results": {"notes": ["The remaining notes are on the crystal's structure and ground state.", "The crystal's relaxation moved far from the starting structure."]}, "run_times": {"this_property": ["Our DFT code, r²SCAN single point with Bader charges (60 atoms, 48 k-points): 5.6 min on 16 vCPUs (Intel Xeon)."]}}